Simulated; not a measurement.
{"formula": "VRh2Ir", "space_group": "Amm2", "property": "Bader charges", "method": {"name": "r²SCAN, with Bader's analysis of the density", "program": "our DFT code", "known_error": "In our tests on over 100 crystals, our DFT code's and VASP's mean charges of an element differed by 0.01 e in the median, and by about 0.3 e at most, in perchlorates, where our DFT code's match a calculation with all the electrons."}, "notes": ["A Bader charge is not an oxidation state: in a salt it's usually smaller, and in an alloy it also counts how the atoms share the space.", "Our own script averages the atoms' charges, and gives any maximum of the density on a bond between two like atoms of a non-metal or metalloid to those atoms.", "Electrons between the atoms, as in an electride, count as an atom's unless the density has a maximum there.", "The values leave out spin–orbit coupling."], "structure": {"cell": {"a": 4.298, "b": 5.402, "c": 9.326}, "sites": [["V", "2a", 0, 0, 0], ["V", "2b", 0.5, 0, 0.3316], ["Rh", "2a", 0, 0, 0.4982], ["Rh", "2b", 0.5, 0, 0.8326], ["Rh", "4d", 0, 0.249, 0.2503], ["Ir", "4e", 0.5, 0.2492, 0.0823]], "relaxed_in": "r²SCAN", "starting_structure": "a calculated one from the Open Quantum Materials Database"}, "values": {"mean_charges_e": {"V": 1.32, "Rh": -0.35, "Ir": -0.62}, "mean_basin_volumes_Å3": {"V": 8.8, "Rh": 14.5, "Ir": 16.3}}, "ground_state": {"method": "r²SCAN", "program": "our DFT code", "energy_above_hull_meV_per_atom": 0, "magnetic_order": "none"}, "run_times": {"this_property": ["Our DFT code, r²SCAN single point with Bader charges (8 atoms, 864 k-points): 74 s on 4 vCPUs (Intel Xeon)."]}}